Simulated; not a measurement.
{"formula": "Rb3CaSn2Cl9", "space_group": "P-3m1", "property": "orbital make-up of the electronic states", "method": {"name": "r²SCAN+rVV10, with Löwdin's projections of the states", "program": "our DFT code", "known_error": "In our tests on 61 crystals, our DFT code and VASP agreed within 0.05 eV on a centre and 1 point on a share nine times in ten, but another choice of orbitals often changes a share by 10 to 60% of itself, and typically moves a centre by 0.1 eV, or by 0.3 for an early metal's d and 0.7 for a metal's p."}, "notes": ["Our DFT code projects the states on free atoms' orbitals, made orthogonal by Löwdin's method, and our own script averages over energy, so counts and shares are approximate.", "A shell's centre is the mean energy of the middle 80% of its filled states, over all its element's atoms, and its marks are the means around their 10% and 90% points. Its count includes its share of the bonds, so a formally empty shell has one too.", "Energies are from the valence-band top, and states are counted down to −17 eV. A shell may have gaps between its marks, so its centre is a mean and needn't be a level. Weight in a distant band can pull a mark far out, and the centre too.", "The shares of the highest filled and the lowest empty state are means over any states that are degenerate with them. Those within 0.3 eV can differ, since a flatter band nearby can outweigh that state.", "The rest of the states lies in shells that aren't named, such as most elements' outer s, or in no orbital, as between the atoms. Most metals' empty p shells aren't projected on, so their neighbours' counts and shares take in part of that weight.", "The empty d shell of Ca is projected on for the shares, and not for the counts.", "The d shell of Ca is wide enough to take in part of the neighbours' states, so its weight in the filled states can be too high.", "These states are calculated without spin–orbit coupling, which would split Rb 4p and Sn 5p.", "The remaining notes are on the crystal's structure and ground state.", "The gap of a halide in r²SCAN+rVV10 is typically 25 to 35% too narrow, by our tests.", "With spin–orbit coupling a gap in r²SCAN+rVV10 is usually too narrow, so it needn't be nearer the real one than the gap without."], "values": {"filled_shells": {"Rb 4p": {"electrons_per_atom": 6.0, "centre_eV": -11.35, "lower_mark_eV": -11.4, "upper_mark_eV": -11.3}, "Sn 5s": {"electrons_per_atom": 1.9, "centre_eV": -5.11, "lower_mark_eV": -9.2, "upper_mark_eV": -0.6}, "Sn 5p": {"electrons_per_atom": 1.4, "centre_eV": null, "lower_mark_eV": null, "upper_mark_eV": -3.1}, "Cl 3p": {"electrons_per_atom": 5.6, "centre_eV": -3.41, "lower_mark_eV": -4.8, "upper_mark_eV": -2.6}}, "shares_within_0.3_eV_of_the_valence_band_top_percent": {"Cl 3p": 50, "Sn 5s": 39, "Sn 5p": 5, "Ca 3d": 1, "the rest": 5}, "shares_within_0.3_eV_of_the_conduction_band_bottom_percent": {"Sn 5p": 72, "Cl 3p": 8, "Ca 3d": 3, "the rest": 17}, "shares_of_the_highest_filled_state_percent": {"Cl 3p": 52, "Sn 5s": 40, "Sn 5p": 4, "the rest": 3}, "shares_of_the_lowest_empty_state_percent": {"Sn 5p": 68, "Cl 3p": 4, "Ca 3d": 3, "the rest": 25}}, "structure": {"cell": {"a": 7.71, "c": 9.476}, "sites": [["Rb", "1a", 0, 0, 0], ["Rb", "2d", "1/3", "2/3", 0.3462], ["Ca", "1b", 0, 0, 0.5], ["Sn", "2d", "1/3", "2/3", 0.8316], ["Cl", "3e", 0.5, 0, 0], ["Cl", "6i", 0.1637, 0.8363, 0.6616]], "relaxed_in": "r²SCAN+rVV10", "starting_structure": "a calculated one from the Alexandria database"}, "ground_state": {"method": "r²SCAN+rVV10", "program": "our DFT code", "energy_above_hull_meV_per_atom": 69, "magnetic_order": "none"}, "notes_on_the_results": {"notes": ["Part of Sn 5p lies far down, among the s bands, which pull its lower mark down to −15.7 eV, and can pull its centre too, which comes out at −6.59 eV, so neither is given as a value.", "The highest energy at which Rb 4p holds most of the states is −11.31 eV, and the next band begins 3.15 eV above that."]}, "run_times": {"this_property": ["Our DFT code, r²SCAN+rVV10 single point with density of states, 2 runs (15 atoms, 48 k-points, 486-point k-mesh for the density of states): 35 to 40 s each on 16 vCPUs (Intel Xeon).", "Of these, the runs added for the analysis of the shells (methods run: r²SCAN+rVV10) used 9.3 vCPU-minutes.", "Of these, the runs added for the analysis of the band edges (methods run: r²SCAN+rVV10) used 11 vCPU-minutes.", "A calculation may also rest on runs that weren't added for it."]}}